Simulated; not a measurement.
{"formula": "ScHfIr6", "space_group": "P4/mmm", "property": "optical response and colour of a metal", "method": {"name": "r²SCAN", "program": "dft", "known_error": "In our tests on 21 metals, its reflectance near 633 nm missed the measured one by 4 percentage points in the median, but by 19 to 28 in copper, TiN and AuAl₂, and in an earlier test by 38 in VN."}, "notes": ["The spectrum is that of independent particles, without local fields or spin–orbit coupling. The free electrons' damping isn't calculated, but taken as 0.1 eV. The transitions between bands are smeared by 0.1 eV, and their lifetimes, which would smooth peaks and dips, are left out.", "A reflectance is a flat surface's at normal incidence, and the colour is that of its mirror reflection in daylight. They and ε are means over polarisations. The film is free-standing and has that mean ε, and the sunlight is AM1.5G. The sphere is far smaller than the wavelength, and a value for a range is a mean over photon energy. The dip is the lowest clear local minimum from 390 to 750 nm, and its place is only rough.", "The lowest plasmon is taken as the first energy at which ε₁ rises through zero with an ε₂ under 2, or under 5 if that zero is sharp. The strongest peak of energy loss can lie far higher. Over 8 eV ε₁ often grazes zero, so the plasmon can be many eV wide, and another zero could have counted. Its energy hasn't been tested against measurement."], "structure": {"cell": {"a": 5.56, "c": 3.929}, "sites": [["Sc", "1a", 0, 0, 0], ["Hf", "1c", 0.5, 0.5, 0], ["Ir", "2f", 0, 0.5, 0], ["Ir", "4k", 0.2491, 0.2491, 0.5]], "relaxed_in": "r²SCAN", "starting_structure": "a guess, made by putting other elements into another crystal's structure, and relaxing or resizing it with learned potentials"}, "values": {"unscreened_plasma_energy_of_free_electrons_eV": 5.95, "polarisation_of_plasmon_and_onset": "none, as they are those of the mean ε", "lowest_plasmon_eV": 13.76, "interband_onset_eV": null, "reflectance_percent": {"450 nm": 40, "550 nm": 58, "633 nm": 60, "650 nm": 59}, "permittivity_at_633_nm": {"ε1": -3.0, "ε2": 27}, "dip_in_reflectance": {"wavelength_nm": 450, "reflectance_percent": 40}, "interband_ε2": {"0.5 eV": 58, "0.75 eV": 45, "1 eV": 50, "1.25 eV": 46, "1.5 eV": 25, "2 eV": 26, "3 eV": 22, "5 eV": 15}, "plasmonic_quality_−ε1/ε2_at_633_nm": 0.11, "colour_CIELAB": {"L*": 81, "a*": -3, "b*": 13, "C*": 13}, "sunlight_absorbed_by_an_opaque_piece_percent": 36, "daylight_through_a_10_nm_film_percent": 20, "width_of_hyperbolic_range_eV": 0.0, "absorption_of_a_small_sphere_in_water_um2_per_um3": {"400 to 700 nm": 13, "700 to 1350 nm": 4.1}, "mean_interband_ε2_from_800_to_2500_nm": 46}, "ground_state": {"method": "r²SCAN", "program": "dft", "energy_above_hull_meV_per_atom": 8, "magnetic_order": "none"}, "notes_on_the_results": {"notes": ["The free electrons' plasma energy is 5.95 eV (5.9 across c and 6.0 along c). The mean ε₁ first rises through zero at 2.66 eV, but with an ε₂ of 13 that is too damped to count as a plasmon. The lowest zero that is sharp, or has little loss, is the plasmon at 13.76 eV.", "Up to 8 eV, the mean ε₂ of the transitions between bands has a local peak of 28 at 3.9 eV. It is already over 1 at 0.3 eV, the lowest energy that is looked at, so no onset is given. A clear window, in which it stays under 1 just above the plasmon, is looked for only where the plasmon lies under 5 eV.", "Between 0.5 and 5 eV, a small sphere of it in water absorbs with its most prominent peak at 2.66 eV, where its cross-section for each volume is 21 μm² per μm³ and ε is 0.09 + 12i for the polarisation that absorbs most. By 5 eV that cross-section has risen further, to 31. The sphere's plasmon needs ε₁ near −3.5 and a small ε₂."]}, "run_times": {"this_property": ["r²SCAN single point with independent-particle optics (8 atoms, 504 k-points, 252-point k-mesh for the optics, 151 bands, k·p interpolation between the k-points): 1.8 min on 4 vCPUs (AMD EPYC)."]}}